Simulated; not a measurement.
{"formula": "Zr3AgGa3", "space_group": "C2/m", "property": "relaxed structure and formation energy", "method": {"name": "r²SCAN", "program": "dft", "known_error": "On alloys and other crystals with few anions or none in our tests, it missed measured formation enthalpies by 0.05 eV per atom and volumes by 1.5% on average. Its competing phases and elements may have used any of our builds. Put on one zero, their energies agreed within 0.13 meV per atom in nine of ten, but about one magnetic run in fifty ended in another state."}, "notes": ["The hull is built from a list of measured and predicted phases of these elements, in the same method. Most of those were relaxed by a learned potential and then loosely by DFT, which in a few left the potential's cell as it was.", "In our tests the cohesive energies of 22 transition metals missed by 0.4 eV per atom on average, and a compound carries its elements' errors in proportion.", "The states at the Fermi level are averaged over about 0.1 eV.", "A label such as Zr1 counts that element's sites, in the structure's order.", "The formation energy is relative to ω-Zr (lower in r²SCAN than its usual form), fcc Ag and α-Ga.", "Our list of phases has no other structure of this formula, so none was compared."], "structure": {"cell": {"a": 10.434, "b": 4.058, "c": 13.275, "beta": 109.57}, "sites": [["Zr", "4i", 0.0146, 0, 0.3693], ["Zr", "4i", 0.1102, 0, 0.922], ["Zr", "4i", 0.2383, 0, 0.221], ["Ag", "4i", 0.2671, 0, 0.6013], ["Ga", "4i", 0.3799, 0, 0.4488], ["Ga", "4i", 0.3856, 0, 0.9272], ["Ga", "4i", 0.4811, 0, 0.775]], "relaxed_in": "r²SCAN", "before_relaxation": {"source": "a guess, made by putting other elements into a known structure and scaling its cell", "space_group": "C2/m", "cell": {"a": 10.351, "b": 4.09, "c": 13.506, "beta": 109.51}, "sites": [["Zr", "4i", 0.0248, 0, 0.3768], ["Zr", "4i", 0.1063, 0, 0.9213], ["Zr", "4i", 0.2405, 0, 0.2245], ["Ag", "4i", 0.2627, 0, 0.6078], ["Ga", "4i", 0.3662, 0, 0.4547], ["Ga", "4i", 0.3833, 0, 0.9258], ["Ga", "4i", 0.475, 0, 0.769]]}}, "values": {"formation_energy_eV_per_atom": -0.544, "energy_above_hull_meV_per_atom": 77, "cohesive_energy_eV_per_atom": 4.61, "band_gap_eV": 0.0, "states_at_fermi_level_per_eV_per_atom": 0.56, "unenhanced_sommerfeld_coefficient_mJ_per_K2_per_mol_of_atoms": 1.31, "density_g_per_cm3": 7.41, "volume_Å3_per_atom": 18.91, "magnetic_order": "none", "dimensions_of_bonding": 3, "is_polar": false, "nearest_neighbours_Å": {"Ga–Ga": 2.42, "Ag–Ga": 2.5, "Zr–Ga": 2.8}, "neighbours": {"Zr1": "6 Ga (2 at 2.80, 2 at 2.86 and 2 at 3.06 Å), 4 Ag (2 at 2.98, 1 at 3.09 and 1 at 3.32 Å) and 5 Zr at 3.52 to 3.64 Å [1 more Ga at 3.60 Å]", "Zr2": "7 Ga at 2.82 to 3.12 Å and 8 Zr at 3.49 to 3.74 Å", "Zr3": "6 Ga at 2.82 to 3.07 Å, 2 Ag at 3.13 Å and 7 Zr at 3.49 to 3.74 Å", "Ag": "4 Ga (2 at 2.50, 1 at 2.62 and 1 at 2.66 Å), 6 Zr at 2.98 to 3.32 Å and 2 Ag at 3.29 Å", "Ga1": "1 Ga at 2.42 Å, 3 Ag (2 at 2.50 and 1 at 2.66 Å) and 5 Zr (2 at 2.86, 1 at 2.89 and 2 at 3.06 Å)", "Ga2": "2 Ga at 2.52 and 2.53 Å (95° apart) and 7 Zr at 2.82 to 3.12 Å", "Ga3": "1 Ga at 2.53 Å, 1 Ag at 2.62 Å and 7 Zr at 2.80 to 3.07 Å"}, "lowest_mixture_of_other_formulas": [{"formula": "ZrGa", "space_group": "I4_1/amd", "share_of_atoms": 0.857, "formation_energy_eV_per_atom": -0.724, "structure_is_from": "the Materials Project"}, {"formula": "Ag", "share_of_atoms": 0.143}], "energy_above_that_mixture_meV_per_atom": 77}, "notes_on_the_results": {"notes": ["DFT reaches this structure both by itself and after a learned potential has taken the relaxation's first steps. No distortion of lower symmetry was looked for, except any that an order of spins or orbitals brings, so the crystal may be unstable against one.", "No lower state came from starting with parallel or opposed spins."]}, "run_times": {"relaxation_and_ground_state": ["The learned potential PET-MAD, first guess at the structure, which DFT may not use (14 atoms): 10 s on 4 vCPUs (AMD EPYC).", "r²SCAN single point, 4 runs (14 atoms): from 29 s (144 k-points, light settings) to 56 s (36 k-points, spin-polarised) on 4 vCPUs (Intel Xeon), summing to 2.8 min.", "r²SCAN single point, 9 runs: from 12 s (14 atoms, 144 k-points, spin-polarised, light settings) to 68 s (28 atoms, 72 k-points, spin-polarised, light settings) on 16 vCPUs (Intel Xeon), summing to 4.9 min.", "r²SCAN relaxation, 3 runs (14 atoms): from 13 s (144 k-points, 5 steps) to 44 s (80 k-points, spin-polarised, 6 steps) on 16 vCPUs (Intel Xeon), summing to 94 s.", "r²SCAN single point with band energies (14 atoms, 200 k-points, bands at 253 k-points): 36 s on 16 vCPUs (Intel Xeon).", "Together these used 2.1 vCPU-hours."]}}